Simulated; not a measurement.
{"formula": "ScCo2", "space_group": "Fd-3m", "property": "relaxed structure and ground state", "method": {"name": "MS2", "program": "VASP 6.6.1", "in_general": "The crystal is relaxed with density functional theory in VASP, a plane-wave PAW code, using MS2, a meta-GGA functional, with spin. DFT starts from a learned potential's guess (PET-MAD or PET-OMat) where that lies near the starting structure, and from the starting structure too where the guess goes far. A few collinear magnetic orders are tried wherever a moment survives, and the relaxation keeps the starting symmetry unless such an order lowers it. All this is at 0 K, for perfectly ordered crystals, without zero-point energy, spin–orbit coupling, a Hubbard U or long-range dispersion forces. VASP gives the energies, forces and stresses, and our own optimiser moves the atoms and the cell, with the stress corrected for the finite cutoff. In our tests, runs on one structure settled in states up to 0.17 eV per atom apart, and volumes were up to 8% too small.", "caveats": ["In our tests on magnetic metals, MS2's runs in VASP on one structure settled in states up to 0.17 eV per atom apart."]}, "structure": {"origin_choice": 2, "cell": {"a": 6.857}, "sites": [["Sc", "8a", 0.125, 0.125, 0.125], ["Co", "16d", 0.5, 0.5, 0.5]], "relaxed_in": "MS2", "starting_structure": "a measured one from the Crystallography Open Database", "before_relaxation": {"space_group": "Fd-3m", "origin_choice": 2, "cell": {"a": 6.89}, "sites": [["Sc", "8a", 0.125, 0.125, 0.125], ["Co", "16d", 0.5, 0.5, 0.5]]}}, "values": {"volume_Å3_per_atom": 13.43, "density_g_per_cm3": 6.71, "formation_energy_eV_per_atom": -0.296, "band_gap_eV": 0.0, "magnetic_order": "ferromagnetic", "net_spin_moment_μB_per_formula_unit": 1.34, "largest_atomic_spin_moment_μB": 0.81}, "measured": ["Measured at an unlisted temperature: a = 6.890 Å (Voprosy Teorii i Primeneniya Redkozem Metal., Akad. Nauk SSSR 1983, 153, 1964; COD 1524430). The relaxed volume is 1.4% smaller."], "notes_on_the_results": {"notes": ["Relaxed ScCo₂: space group Fd-3m, 6 atoms in the primitive cell, 13.43 Å³ per atom, 6.71 g/cm³", "Neighbours: Sc has 12 Co at 2.84 Å and 4 Sc at 2.97 Å. Co has 6 Co at 2.42 Å and 6 Sc at 2.84 Å [icosahedron].", "Formation energy: −0.296 eV per atom, from hcp Sc (space group P6_3/mmc, ferromagnetic in MS2, unlike the real metal) and ferromagnetic fcc Co (space group Fm-3m, not its usual form).", "Magnetism: ferromagnetic, with a net moment of 1.34 μB per formula unit (μ₀M = 0.386 T). The moments within atomic spheres, whose radii are about 0.4 of each atom's shortest bond and so grow with it, are Sc −0.13, Co 0.81 μB.", "This is the lowest state found from six collinear starts. On the structure relaxed from parallel spins, rougher runs with fewer k-points give the states these energies in meV per Co, by the share of Co–Co pairs that are opposed: parallel, 0; 1/4 at 2.42 Å and half at 4.20 Å, +92; 1/3 at 2.42 Å and 2/3 at 4.20 Å, +118; 2/3 at 2.42 Å and 2/3 at 4.20 Å, +128. With each relaxed and with the full k-points, the best other state lies 46 meV per Co higher. The list leaves out further states, from +221 up.", "Band gap (MS2): none, so it is a metal. The density of states at the Fermi level, averaged over about 0.1 eV, is 0.56 per eV per atom. Its spin polarisation is 44%, in favour of the majority spin."]}, "run_times": {"this_calculation": ["VASP, MS2 single point, 9 runs: from 3.9 min (6 atoms, 7×7×7 k-mesh, light settings) to 2.8 h (12 atoms, 216 k-points, spin-polarised, light settings) on 4 vCPUs, summing to 4.7 h.", "VASP, MS2 single point, 2 runs (spin-polarised): 9.3 min (6 atoms, 600 k-points) and 16 min (12 atoms, 256 k-points, light settings) on 16 vCPUs (AMD EPYC).", "The learned potential PET-OMat, finite-difference Hessian to precondition DFT's relaxation, 5 runs: from 8 s (6 atoms) to 15 s (12 atoms) on 4 vCPUs, summing to 55 s.", "VASP, MS2 relaxation, 5 runs (spin-polarised): from 7.8 min (6 atoms, 6×6×6 k-mesh, 3 steps) to 41 min (12 atoms, 108 k-points, 4 steps) on 16 vCPUs, summing to 1.9 h.", "VASP, MS2 single point with band energies (6 atoms, 8×8×8 k-mesh, bands at 68 k-points, spin-polarised): 7.7 min on 16 vCPUs (AMD EPYC).", "Together these used 57 vCPU-hours."]}}